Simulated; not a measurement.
{"conductor": "Cu (fcc)", "space_group": "Fm-3m (225)", "shape": "a free-standing (111) film", "atoms_in_the_bare_cut's_repeat": "Cu9", "cover_on_the_upper_face": "H", "nominal_thickness_nm_at_r²SCAN's_lattice": 1.86, "series": ["The (111) films of Cu (fcc), with H on the upper face", "Covers on the 1.86 nm (111) film of Cu (fcc)"], "about": "The ballistic conductance counts the channels that are open along the current, with the atoms at rest. It's the most that this perfect periodic structure could pass, with ideal contacts, and isn't a resistivity: a real line conducts far less once it's longer than a mean free path, and roughness can scatter its surface's states most.", "method": "Plane-wave PAW DFT in VASP, in r²SCAN, PBEsol and RPBE, at 450 eV, with the datasets H and Cu, about 13 Å of vacuum and no dipole correction. The structure is r²SCAN's, and in PBEsol and RPBE it's scaled evenly to that method's own bulk volume, without being relaxed again. The self-consistent run, which gives the work function, has a Gaussian smearing of 0.06 eV, and k-points that span 96 Å or more. In its fixed potential we took the bands and their slopes at 198 k-points in r²SCAN. Our own script then continued each level linearly across its cell of that mesh, found the chemical potential at 300 K, and averaged the number of open channels over the electrons' energies. The bulk's values are calculated likewise, along the same direction. The nominal thickness is that of a layer that holds the conductor's atoms at the bulk's mean volume for an atom. The adsorption energy is over the bare film and half of a molecule of H2, at 0 K and with no zero-point energy, so a negative one binds. 1 fΩ m² is 10⁻¹⁵ Ω m², and one quantum is 77.5 µS.", "structure_found_by": "It's a flat cut through the crystal. It keeps r²SCAN's bulk lattice along its plane, in the shortest repeat. PBEsol relaxed all its atoms, both as cut and from a shaken start with no symmetry. The shaken one ended no lower, to within 5 meV, so r²SCAN then relaxed the other. Longer repeats and other packings weren't searched, so it needn't be the lowest form, and a real film might reconstruct or break up. One H atom in each 2 of those repeats was then set on the upper face at 6 places in turn, and the whole film was shaken and relaxed in PBEsol. Those ended up to 0.01 eV apart, and r²SCAN relaxed the lowest, in any symmetry that it nearly had and that cost it no energy. Other coverages, other orders and starts beneath the face weren't tried. The cover has one atom in every 2 repeats of the bare film, or 9.0 per nm². It's perfectly ordered, so it changes the bands but scatters nothing. Its atoms lie 2.5 Å apart, in rows that are 4.4 Å apart and run at 60° to [10-1] and 30° to [1-21]. r²SCAN's relaxation has 0.1 eV of smearing, and k-points that span 40 Å or more. With those it also tried a start with parallel moments and one with mixed signs. No moment of 0.1 μB stayed that lowers the cell by 3 meV, so the final runs start with no spin.", "tests": "Our sums gave free electrons' exact conductance within 1% in one, two and three dimensions, but they can miscount at a node or a small gap, usually upwards, unless the mesh there is very fine. Several metals' bulk conductances are within about 1% of those that a second code, our DFT code, gave by another method, and CoSi's and CuAl2's within 3%. A finer mesh moved most tested bulks' by at most about 1%. In seven films, of Cu, Ru, Mo, NiAl, MoP, CoSi and NbAs, a cutoff of 600 eV, 5 Å more vacuum, denser k-points or a finer mesh for the bands moved r²SCAN's conductance by at most 1.1%, its excess energy by 0.4% and its work function by 0.03 eV (0.7%). ", "lab_check": "The conductance hasn't been checked against measurements. The work functions missed our check, on 24 clean faces of ten elements, in films of 1.5 nm or more, against Derry, Kern and Worth's recommended values (as arXiv:1902.07811 quotes them). On average r²SCAN's were 0.28 eV (5.9%) off, PBEsol's 0.20 eV (4.2%) and RPBE's 0.41 eV (8.7%), mostly too low, where our mark was 5%. Their changes between faces were 38 to 43% off, against a mark of 35%, though about 89% had the right sign.", "results": {"r²SCAN": {"ballistic_conductance_along": {"[10-1]": {"in_quanta_of_2e2_over_h_per_nm_of_width": 19.0, "per_area_of_the_cross_section_per_fOhm_m2": 0.792, "the_bulk's_per_fOhm_m2": 1.17, "over_the_bulk's": 0.674, "over_the_bare_film's": 0.668, "quanta_with_the_chemical_potential_shifted_by_eV": {"-0.2": 19.7, "-0.1": 19.4, "+0.1": 18.8, "+0.2": 19.2}, "conductivity_over_the_bulk's_if_all_states_had_one_lifetime": 0.498}, "[1-21]": {"in_quanta_of_2e2_over_h_per_nm_of_width": 21.5, "per_area_of_the_cross_section_per_fOhm_m2": 0.898, "the_bulk's_per_fOhm_m2": 1.13, "over_the_bulk's": 0.795, "over_the_bare_film's": 0.815, "quanta_with_the_chemical_potential_shifted_by_eV": {"-0.2": 22.4, "-0.1": 22.0, "+0.1": 20.8, "+0.2": 20.5}, "conductivity_over_the_bulk's_if_all_states_had_one_lifetime": 0.592}}, "density_of_states_at_the_chemical_potential_per_eV_and_atom_of_the_conductor": 0.286, "the_bulk's_density_of_states": 0.282, "mean_of_the_two_faces'_work_functions_eV": 4.82, "adsorption_energy_eV_per_atom": -0.27}, "PBEsol": {"lengths_scaled_by": 0.9966, "ballistic_conductance_along": {"[10-1]": {"in_quanta_of_2e2_over_h_per_nm_of_width": 19.4, "per_area_of_the_cross_section_per_fOhm_m2": 0.81, "the_bulk's_per_fOhm_m2": 1.18, "over_the_bulk's": 0.684, "over_the_bare_film's": 0.677, "quanta_with_the_chemical_potential_shifted_by_eV": {"-0.2": 19.9, "-0.1": 19.7, "+0.1": 19.3, "+0.2": 19.7}, "conductivity_over_the_bulk's_if_all_states_had_one_lifetime": 0.509}, "[1-21]": {"in_quanta_of_2e2_over_h_per_nm_of_width": 21.5, "per_area_of_the_cross_section_per_fOhm_m2": 0.901, "the_bulk's_per_fOhm_m2": 1.14, "over_the_bulk's": 0.792, "over_the_bare_film's": 0.811, "quanta_with_the_chemical_potential_shifted_by_eV": {"-0.2": 22.2, "-0.1": 21.9, "+0.1": 21.1, "+0.2": 20.8}, "conductivity_over_the_bulk's_if_all_states_had_one_lifetime": 0.59}}, "density_of_states_at_the_chemical_potential_per_eV_and_atom_of_the_conductor": 0.302, "the_bulk's_density_of_states": 0.295, "mean_of_the_two_faces'_work_functions_eV": 4.92, "adsorption_energy_eV_per_atom": -0.37}, "RPBE": {"lengths_scaled_by": 1.0272, "ballistic_conductance_along": {"[10-1]": {"in_quanta_of_2e2_over_h_per_nm_of_width": 18.7, "per_area_of_the_cross_section_per_fOhm_m2": 0.757, "the_bulk's_per_fOhm_m2": 1.12, "over_the_bulk's": 0.677, "over_the_bare_film's": 0.671, "quanta_with_the_chemical_potential_shifted_by_eV": {"-0.2": 19.7, "-0.1": 19.2, "+0.1": 18.2, "+0.2": 19.1}, "conductivity_over_the_bulk's_if_all_states_had_one_lifetime": 0.507}, "[1-21]": {"in_quanta_of_2e2_over_h_per_nm_of_width": 21.0, "per_area_of_the_cross_section_per_fOhm_m2": 0.853, "the_bulk's_per_fOhm_m2": 1.07, "over_the_bulk's": 0.795, "over_the_bare_film's": 0.812, "quanta_with_the_chemical_potential_shifted_by_eV": {"-0.2": 22.0, "-0.1": 21.5, "+0.1": 20.0, "+0.2": 20.3}, "conductivity_over_the_bulk's_if_all_states_had_one_lifetime": 0.591}}, "density_of_states_at_the_chemical_potential_per_eV_and_atom_of_the_conductor": 0.317, "the_bulk's_density_of_states": 0.309, "mean_of_the_two_faces'_work_functions_eV": 4.62, "adsorption_energy_eV_per_atom": -0.04}}, "agreement_on_the_conductance_per_area": {"[10-1]": {"range_across_methods_as_percent_of_their_mean": 7, "it_is": "below the bulk's in every method"}, "[1-21]": {"range_across_methods_as_percent_of_their_mean": 5, "it_is": "below the bulk's in every method"}}, "inside_the_film": {"about": "In r²SCAN. The shares of the conductance along [10-1] weigh each state by its projections on the atoms' spheres, which favour d orbitals.", "layers": 9, "spacings_of_the_top_layers_in_the_bulk_and_here_A": [[2.064, 2.09], [2.064, 2.066], [2.064, 2.069]], "the_cover": {"atoms_per_nm2": 9.0, "height_over_the_conductor's_highest_atom_A": 0.85, "bonds_within_1.25_times_its_shortest_A": {"Cu": [1.7, 1.7, 1.74]}, "percent_of_the_conductance": 0.6}, "percent_of_the_conductance_by_layer_from_the_top": [["Cu2", 10.2], ["Cu2", 10.6], ["Cu2", 11.1], ["Cu2", 11.1], ["Cu2", 11.2], ["Cu2", 11.5], ["Cu2", 11.6], ["Cu2", 10.8], ["Cu2", 11.3]]}, "structure_in_r²SCAN": {"repeat_A": [[3.7926, 2.1896, 0.0], [-1.2642, 2.1896, 0.0]], "currents'_directions": {"[10-1]": [1.0, 0.0, 0.0], "[1-21]": [0.0, -1.0, 0.0]}, "atoms_A": [["Cu", 2.522, 1.464, 7.493], ["Cu", 1.26, 0.735, 9.544], ["Cu", -0.004, 0.005, 11.609], ["Cu", 2.519, 1.462, 13.68], ["Cu", 1.253, 0.731, 15.753], ["Cu", -0.033, -0.011, 17.826], ["Cu", 2.466, 1.431, 19.892], ["Cu", 1.201, 0.701, 21.999], ["Cu", -0.072, -0.034, 23.996], ["Cu", 3.788, 3.654, 7.495], ["Cu", 2.525, 2.925, 9.542], ["Cu", 1.26, 2.195, 11.608], ["Cu", 3.784, 3.652, 13.682], ["Cu", 2.517, 2.921, 15.749], ["Cu", 1.235, 2.18, 17.819], ["Cu", 3.743, 3.628, 19.891], ["Cu", 2.468, 2.892, 21.917], ["Cu", 1.193, 2.156, 24.101], ["H", 2.467, 1.432, 24.956]]}, "run_times": ["r²SCAN relaxation of a bulk crystal, in VASP (1 atoms): 18 s on 16 vCPUs (AMD EPYC).", "r²SCAN bands of a bulk crystal, in VASP (1 atoms): 175 s on 16 vCPUs (AMD EPYC).", "PBEsol relaxation of a bulk crystal, in VASP, 2 runs (1 atoms): 5 to 10 s each on 16 vCPUs (AMD EPYC).", "PBEsol bands of a bulk crystal, in VASP (1 atoms): 83 s on 16 vCPUs (AMD EPYC).", "RPBE relaxation of a bulk crystal, in VASP, 2 runs (1 atoms): 6 to 14 s each on 16 vCPUs (AMD EPYC).", "RPBE bands of a bulk crystal, in VASP (1 atoms): 78 s on 16 vCPUs (AMD EPYC).", "PBEsol relaxation of a film, in VASP, 9 runs (9 to 19 atoms): 70 to 2,292 s each on 16 vCPUs (AMD EPYC, Intel Xeon).", "r²SCAN relaxation of a film, in VASP, 2 runs (9 to 19 atoms): 496 to 1,478 s each on 16 vCPUs (AMD EPYC).", "r²SCAN single point of a film, in VASP, 5 runs (9 to 19 atoms): 190 to 1,332 s each on 16 vCPUs (AMD EPYC).", "r²SCAN bands of a film, in VASP, 2 runs (9 to 19 atoms): 557 to 5,901 s each on 16 vCPUs (AMD EPYC).", "r²SCAN single point of a bulk crystal, in VASP (1 atoms): 161 s on 16 vCPUs (AMD EPYC).", "PBEsol bands of a film, in VASP, 2 runs (9 to 19 atoms): 301 to 2,476 s each on 16 vCPUs (AMD EPYC).", "PBEsol single point of a bulk crystal, in VASP (1 atoms): 61 s on 16 vCPUs (AMD EPYC).", "RPBE bands of a film, in VASP, 2 runs (9 to 19 atoms): 341 to 3,524 s each on 16 vCPUs (AMD EPYC).", "RPBE single point of a bulk crystal, in VASP (1 atoms): 91 s on 16 vCPUs (AMD EPYC).", "r²SCAN relaxation of a molecule, in VASP, 2 runs (2 atoms): 26 to 31 s each on 16 vCPUs (AMD EPYC).", "r²SCAN single point of a molecule, in VASP (2 atoms): 12 s on 16 vCPUs (AMD EPYC).", "PBEsol single point of a film, in VASP (9 atoms): 731 s on 16 vCPUs (AMD EPYC).", "PBEsol relaxation of a molecule, in VASP, 2 runs (2 atoms): 6 to 11 s each on 16 vCPUs (AMD EPYC, Intel Xeon).", "PBEsol single point of a molecule, in VASP (2 atoms): 7 s on 16 vCPUs (AMD EPYC).", "RPBE single point of a film, in VASP (9 atoms): 739 s on 16 vCPUs (AMD EPYC).", "RPBE relaxation of a molecule, in VASP, 2 runs (2 atoms): 6 to 25 s each on 16 vCPUs (AMD EPYC).", "RPBE single point of a molecule, in VASP (2 atoms): 8 s on 16 vCPUs (AMD EPYC)."]}